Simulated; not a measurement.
{"formula": "NaSr3RuO6", "space_group": "R-3c", "property": "phonon spectrum", "method": {"name": "harmonic phonons by finite displacements in r²SCAN", "program": "The DFT code for the forces and phonopy 4.13 for the interpolation, with our own scripts for the force constants and sums", "known_error": "In our tests of r²SCAN on magnetic insulators, mostly with a U, the highest optical frequency at Γ, without any longitudinal shift, was typically 1% from the measured one and at worst 35% (17 crystals), and the entropy, which lacks the spins' part, up to 22% too low (4)."}, "notes": ["The force constants are from frozen waves at 4 distinct wavevectors, on a superlattice that is at least 13 Å across.", "The LO–TO splitting is from Born charges and ε∞ found by perturbation theory with PBEsol+U, on the crystal as relaxed in PBEsol+U, with a U of 3.5 eV on Ru, so the longitudinal modes and the highest frequency are less sure than the rest.", "The sums over the modes are given whether or not the crystal survives to each temperature, and leave out anharmonicity, thermal expansion and the spins' part.", "An instability between the calculated wavevectors could be missed, as could a weak one to a uniform strain.", "The Debye temperature is that of a Debye spectrum with the same mean frequency, and can lie far from the usual one, which rests on the sound waves.", "The dispersion's lines are in the reciprocal axes of the conventional cell, and run from Γ up to the wave that doubles the primitive cell. A point with * is interpolated, which is least sure for the lowest branches, and can make a real mode imaginary. At ζ = 0 the longitudinal modes have their shift for that direction.", "Wavevectors q are in the reciprocal axes of the conventional cell.", "The remaining notes are on the crystal's structure and ground state.", "r²SCAN can choose the wrong magnetic order, or give one to a crystal that really has none."], "caution": "The crystal's structure or ground state is in some doubt; see the notes after the results.", "values": {"has_imaginary_modes": false, "highest_frequency_cm-1": 652, "optical_frequencies_at_gamma_cm-1": [109, 109, 114, 114, 124, 126, 126, 133, 133, 138, 138, 139, 163, 163, 166, 181, 181, 188, 190, 195, 195, 195, 204, 204, 213, 213, 225, 243, 243, 259, 259, 270, 296, 309, 314, 317, 317, 339, 339, 366, 366, 377, 377, 389, 396, 398, 398, 401, 401, 426, 442, 466, 466, 470, 513, 513, 529, 537, 537, 547, 547, 638, 652], "frequencies_at_zone_boundary_cm-1": {"q = (1/2, 0, 1/2)": [77, 77, 82, 82, 110, 110, 119, 119, 127, 127, 131, 131, 141, 141, 150, 150, 153, 153, 172, 172, 192, 192, 195, 195, 202, 202, 209, 209, 220, 220, 249, 249, 252, 252, 295, 295, 312, 312, 326, 326, 334, 334, 367, 367, 379, 379, 393, 393, 403, 403, 408, 408, 428, 428, 478, 478, 503, 503, 520, 520, 537, 537, 609, 609, 646, 646], "q = (0, 1/2, 1)": [84, 91, 96, 100, 106, 108, 109, 113, 117, 119, 127, 134, 140, 140, 152, 155, 161, 177, 181, 182, 185, 194, 195, 195, 198, 201, 204, 205, 207, 213, 227, 237, 256, 277, 289, 295, 306, 313, 318, 329, 334, 344, 362, 368, 376, 383, 391, 391, 400, 401, 411, 413, 422, 433, 472, 478, 487, 504, 517, 532, 545, 548, 600, 626, 644, 648], "q = (0, 0, 3/2)": [97, 97, 108, 108, 108, 108, 123, 123, 123, 123, 138, 138, 138, 138, 148, 148, 151, 151, 183, 183, 191, 191, 191, 191, 198, 198, 198, 198, 212, 212, 246, 246, 246, 246, 309, 309, 313, 313, 332, 332, 332, 332, 366, 366, 366, 366, 398, 398, 401, 401, 401, 401, 426, 426, 481, 481, 481, 481, 559, 559, 582, 582, 582, 582, 648, 648]}, "dispersion_cm-1": {"(ζ, 0, 0)": {"ζ = 0": [0, 0, 0, 109, 110, 114, 114, 124, 126, 126, 133, 133, 139, 139, 139, 163, 163, 166, 181, 185, 188, 190, 195, 195, 204, 204, 210, 213, 225, 243, 243, 246, 259, 259, 270, 296, 309, 314, 317, 317, 339, 339, 365, 377, 377, 378, 389, 396, 398, 401, 401, 426, 426, 442, 466, 470, 502, 513, 513, 529, 537, 547, 547, 626, 638, 652], "ζ = 3/4*": [86, 86, 89, 97, 104, 110, 114, 118, 126, 127, 128, 131, 140, 142, 150, 155, 157, 157, 167, 185, 190, 190, 192, 196, 197, 199, 206, 209, 215, 218, 228, 233, 260, 269, 294, 297, 312, 317, 320, 325, 337, 341, 362, 366, 370, 376, 395, 396, 397, 405, 409, 410, 423, 431, 468, 475, 490, 496, 523, 531, 559, 566, 593, 615, 644, 648], "ζ = 3/2": [84, 91, 96, 100, 106, 108, 109, 113, 117, 119, 127, 134, 140, 140, 152, 155, 161, 177, 181, 182, 185, 194, 195, 195, 198, 201, 204, 205, 207, 213, 227, 237, 256, 277, 289, 295, 306, 313, 318, 329, 334, 344, 362, 368, 376, 383, 391, 391, 400, 401, 411, 413, 422, 433, 472, 478, 487, 504, 517, 532, 545, 548, 600, 626, 644, 648]}, "(ζ, ζ, 0)": {"ζ = 0": [0, 0, 0, 109, 110, 114, 114, 124, 126, 126, 133, 133, 139, 139, 139, 163, 163, 166, 181, 185, 188, 190, 195, 195, 204, 204, 210, 213, 225, 243, 243, 246, 259, 259, 270, 296, 309, 314, 317, 317, 339, 339, 365, 377, 377, 378, 389, 396, 398, 401, 401, 426, 426, 442, 466, 470, 502, 513, 513, 529, 537, 547, 547, 626, 638, 652], "ζ = 1/3*": [70, 73, 95, 100, 105, 110, 119, 120, 120, 124, 128, 135, 137, 140, 145, 147, 159, 163, 176, 184, 191, 192, 196, 197, 198, 201, 204, 208, 214, 225, 229, 238, 256, 270, 295, 296, 299, 314, 318, 327, 335, 342, 364, 367, 379, 386, 388, 389, 397, 404, 408, 413, 428, 435, 469, 483, 489, 505, 515, 521, 542, 555, 589, 626, 642, 650], "ζ = 1/2": [84, 91, 96, 100, 106, 108, 109, 113, 117, 119, 127, 134, 140, 140, 152, 155, 161, 177, 181, 182, 185, 194, 195, 195, 198, 201, 204, 205, 207, 213, 227, 237, 256, 277, 289, 295, 306, 313, 318, 329, 334, 344, 362, 368, 376, 383, 391, 391, 400, 401, 411, 413, 422, 433, 472, 478, 487, 504, 517, 532, 545, 548, 600, 626, 644, 648]}, "(0, 0, ζ)": {"ζ = 0": [0, 0, 0, 109, 109, 114, 115, 124, 126, 126, 133, 133, 139, 139, 139, 163, 163, 179, 181, 181, 188, 190, 195, 195, 195, 204, 204, 213, 213, 225, 243, 243, 259, 259, 271, 296, 309, 317, 317, 334, 339, 339, 365, 365, 377, 377, 396, 398, 398, 401, 401, 409, 426, 442, 466, 466, 513, 513, 529, 537, 537, 547, 547, 612, 638, 652], "ζ = 3/4*": [70, 70, 100, 103, 103, 106, 114, 114, 115, 125, 125, 136, 141, 143, 143, 154, 161, 161, 183, 183, 184, 192, 192, 195, 195, 199, 204, 214, 215, 215, 235, 235, 263, 263, 289, 303, 310, 323, 323, 323, 336, 336, 361, 361, 374, 374, 396, 396, 401, 404, 404, 414, 421, 429, 467, 467, 498, 498, 520, 536, 536, 589, 589, 604, 644, 646], "ζ = 3/2": [97, 97, 108, 108, 108, 108, 123, 123, 123, 123, 138, 138, 138, 138, 148, 148, 151, 151, 183, 183, 191, 191, 191, 191, 198, 198, 198, 198, 212, 212, 246, 246, 246, 246, 309, 309, 313, 313, 332, 332, 332, 332, 366, 366, 366, 366, 398, 398, 401, 401, 401, 401, 426, 426, 481, 481, 481, 481, 559, 559, 582, 582, 582, 582, 648, 648]}}, "density_of_states": {"bin_width_cm-1": 40, "percent_of_modes": [0, 2, 10, 14, 12, 9, 5, 6, 6, 10, 8, 2, 4, 5, 2, 2, 3]}, "mean_frequency_cm-1": 295, "mean_frequency_by_element_cm-1": {"Na": 234, "Sr": 144, "Ru": 263, "O": 385}, "debye_temperature_of_the_mean_frequency_K": 565, "widest_gap_cm-1": 24, "branch_groups": [{"branches": 42, "range_cm-1": [0, 344], "kinetic_energy_percent": {"Sr": 42, "O": 34, "Na": 14}}, {"branches": 12, "range_cm-1": [361, 442], "kinetic_energy_percent": {"O": 89}}, {"branches": 10, "range_cm-1": [466, 626], "kinetic_energy_percent": {"O": 90}}, {"branches": 2, "range_cm-1": [638, 652], "kinetic_energy_percent": {"O": 99}}], "zero_point_energy_meV_per_atom": 54.8, "vibrational_free_energy_meV_per_atom": {"50 K": 55, "100 K": 53, "200 K": 42, "298 K": 23, "600 K": -74, "1000 K": -260}, "vibrational_entropy_J_per_K_mol_atoms": {"50 K": 1.3, "100 K": 5.6, "200 K": 14.9, "298 K": 22.5, "600 K": 38.2, "1000 K": 50.5}, "isochoric_heat_capacity_J_per_K_mol_atoms": {"50 K": 3.4, "100 K": 9.5, "200 K": 17.2, "298 K": 20.6, "600 K": 23.7, "1000 K": 24.5}, "isochoric_specific_heat_at_298_K_J_per_g_K": 0.47, "mean_on_site_force_constant_N_per_m": {"Na": 81, "Sr": 122, "Ru": 553, "O": 158}, "rms_displacement_along_one_axis_at_298_K_Å": {"Na": 0.094, "Sr": 0.077, "Ru": 0.058, "O": 0.083}, "rms_displacement_along_one_axis_at_0_K_Å": {"Na": 0.059, "Sr": 0.039, "Ru": 0.03, "O": 0.057}, "rms_displacement_by_axis_at_298_K_Å": {"Na": {"c": 0.076, "perpendicular to c": 0.102}, "Sr": {"c": 0.077, "perpendicular to c": 0.076}, "Ru": {"c": 0.058, "perpendicular to c": 0.058}, "O": {"c": 0.079, "perpendicular to c": 0.084}}}, "structure": {"cell": {"a": 9.632, "c": 11.511}, "sites": [["Na", "6a", 0, 0, 0.25], ["Sr", "18e", 0.3581, 0, 0.25], ["Ru", "6b", 0, 0, 0], ["O", "36f", 0.0229, 0.1774, 0.4005]], "relaxed_in": "r²SCAN", "starting_structure": "a measured one from the Crystallography Open Database"}, "ground_state": {"method": "r²SCAN", "program": "dft", "energy_above_hull_meV_per_atom": 0, "magnetic_order": "antiferromagnetic"}, "notes_on_the_results": {"notes": ["The optical frequencies at Γ are without the shift of the longitudinal modes, which takes none above the highest.", "The zone's boundary is listed only where a wave doubles the cell. The softest mode there has 65% of its kinetic energy on Sr, 15% on Ru and 15% on O, and moves the atoms mostly perpendicular to c. Sr moves furthest.", "The forces are those of its calculated antiferromagnetic order at 0 K.", "The remaining notes are on the crystal's structure and ground state.", "Without a U, the gap in r²SCAN of a compound with moments on an open d shell can be several times too narrow.", "The ground state leaves out spin–orbit coupling, which is strong on Ru, and can change or remove the moments, and with them the order and any gap."]}, "run_times": {"this_property": ["r²SCAN single point, 57 runs (spin-polarised): from 16 s (22 atoms, 128 k-points) to 2.1 min (44 atoms, 64 k-points) on 16 vCPUs (AMD EPYC), summing to 82 min.", "PBEsol+U single point (22 atoms, 32 k-points, spin-polarised): 11 s on 4 vCPUs (AMD EPYC).", "PBEsol+U single point (22 atoms, 128 k-points, spin-polarised): 14 s on 16 vCPUs (AMD EPYC).", "PBEsol+U relaxation (22 atoms, 32 k-points, spin-polarised, 6 steps): 11 s on 16 vCPUs (AMD EPYC).", "PBEsol+U single point with band energies, 2 runs (22 atoms, 128 k-points, spin-polarised): 17 s (bands at 56 k-points) and 17 s (bands at 36 k-points) on 16 vCPUs (AMD EPYC).", "PBEsol+U DFPT permittivity and Born charges with their ground state (22 atoms, 54 k-points, further k-points of its own for the field's response, spin-polarised): 52 s on 16 vCPUs (AMD EPYC).", "phonopy, phonon spectrum and thermal properties from given force constants (22 atoms): 6 s on 4 vCPUs (Intel Xeon).", "phonopy, phonon density of states from given force constants (22 atoms): 3 s on 4 vCPUs (Intel Xeon).", "phonopy, phonon dispersion from given force constants (22 atoms): 3 s on 4 vCPUs (Intel Xeon).", "Together these used 22 vCPU-hours."]}}